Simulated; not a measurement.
{"formula": "Rb2RhCl6", "space_group": "Fm-3m", "property": "relaxed structure and formation energy", "method": {"name": "r²SCAN+rVV10", "program": "dft"}, "notes": ["A learned potential took the relaxation's first steps, and DFT finished it. No distortion of lower symmetry was looked for, except any that an order of spins or orbitals brings, so the crystal may be unstable against one.", "The hull is built from a list of measured and predicted phases of these elements, in the same method. Most of those were relaxed by a learned potential and then loosely by DFT, which in a few left the potential's cell as it was.", "In our tests the cohesive energies of 22 transition metals missed by 0.4 eV per atom on average, and a compound carries its elements' errors in proportion.", "The states at the Fermi level are averaged over about 0.1 eV.", "The formation energy is relative to bcc Rb, fcc Rh and Cl₂ molecules.", "Our list of phases has no other structure of this formula, so none was compared.", "Without a U, r²SCAN+rVV10 can turn an insulating oxide or halide with moments into a metal.", "The calculation leaves out spin–orbit coupling, which is strong on Rh, and can change or remove the moments, and with them the order and any gap.", "r²SCAN+rVV10 can give a metal moments that are too large, or that the real one lacks, and can choose the wrong order."], "caution": "Some of these results are doubtful; see the notes after them.", "values": {"formation_energy_eV_per_atom": -1.533, "energy_above_hull_meV_per_atom": 0, "cohesive_energy_eV_per_atom": 3.24, "band_gap_eV": 0.0, "states_at_fermi_level_per_eV_per_atom": 0.74, "unenhanced_sommerfeld_coefficient_mJ_per_K2_per_mol_of_atoms": 1.74, "density_g_per_cm3": 3.49, "volume_Å3_per_atom": 25.71, "magnetic_order": "ferromagnetic", "kind_of_order_is_decided_in_this_method": true, "net_moment_μB_per_formula_unit": 1.0, "dimensions_of_bonding": 3, "is_polar": false, "nearest_neighbours_Å": {"Rh–Cl": 2.32, "Rb–Cl": 3.45}, "neighbours": {"Rb": "12 Cl at 3.45 Å [RbCl₁₂ cuboctahedron]", "Rh": "6 Cl at 2.32 Å [RhCl₆ octahedron]", "Cl": "1 Rh at 2.32 Å and 4 Rb at 3.45 Å"}, "lowest_mixture_of_other_formulas": [{"formula": "Rb3Rh2Cl9", "space_group": "P6_3/mmc", "share_of_atoms": 0.778, "formation_energy_eV_per_atom": -1.576, "structure_is_by_analogy": true}, {"formula": "RbCl3", "space_group": "Pnma", "share_of_atoms": 0.222, "formation_energy_eV_per_atom": -1.3, "structure_is_by_analogy": true}], "energy_above_that_mixture_meV_per_atom": -19}, "structure": {"cell": {"a": 9.745}, "sites": [["Rb", "8c", 0.25, 0.25, 0.25], ["Rh", "4a", 0, 0, 0], ["Cl", "24e", 0.2385, 0, 0]], "relaxed_in": "r²SCAN+rVV10", "before_relaxation": {"source": "a calculated one, made by putting other elements into a structure from the Materials Project or the Crystallography Open Database and relaxing it with the learned potential PET-OMat", "space_group": "Fm-3m", "cell": {"a": 10.15}, "sites": [["Rb", "8c", 0.25, 0.25, 0.25], ["Rh", "4a", 0, 0, 0], ["Cl", "24e", 0.2305, 0, 0]]}}, "notes_on_the_results": {"notes": ["The relaxed crystal is itself among the listed phases, one from Alexandria.", "The Rh ions lie on a symmetry axis and, by a rough count from the net moment, may have their d level partly filled. Uniform strains that split it led to no clearly lower state, but no run started from a Jahn–Teller distortion that alternates from ion to ion. So r²SCAN+rVV10 could have missed a gap that needs such a distortion, or an order of the orbitals or charges."], "on_the_method": {"known_error": "On compounds with a large volume per atom in our tests, it missed measured formation enthalpies by 0.06 eV per atom and volumes by 1.7% on average. Its competing phases and elements may have used any of our builds. Put on one zero, their energies agreed within 0.13 meV per atom in nine of ten, but about one magnetic run in fifty ended in another state."}}, "run_times": {"relaxation_and_ground_state": ["r²SCAN+rVV10 single point, 12 runs (9 atoms): from 7 s (5×5×5 k-mesh, light settings) to 18 s (256 k-points, spin-polarised, light settings) on 4 vCPUs (Intel Xeon), summing to 2.4 min.", "r²SCAN+rVV10 single point, 6 runs (spin-polarised): from 8 s (9 atoms, 8×8×8 k-mesh) to 79 s (36 atoms, 128 k-points) on 16 vCPUs (Intel Xeon), summing to 3.0 min.", "r²SCAN+rVV10 relaxation (9 atoms, 6×6×6 k-mesh, spin-polarised, 5 steps): 11 s on 16 vCPUs (Intel Xeon).", "r²SCAN+rVV10 single point with band energies, 2 runs (9 atoms, 8×8×8 k-mesh, spin-polarised): 11 s (bands at 45 k-points) and 18 s (bands at 4 k-points) on 16 vCPUs (Intel Xeon).", "Together these used 69 vCPU-minutes."]}}